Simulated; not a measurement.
{"formula": "YbZnPb", "space_group": "P6_3mc", "property": "relaxed structure and formation energy", "method": {"name": "r²SCAN", "program": "dft", "known_error": "On alloys and other crystals with few anions or none in our tests, it missed measured formation enthalpies by 0.05 eV per atom and volumes by 1.5% on average."}, "notes": ["A learned potential took the relaxation's first steps, and DFT finished it. No distortion of lower symmetry was looked for, except any that an order of spins or orbitals brings, so the crystal may be unstable against one.", "The hull is built from a list of measured and predicted phases of these elements, in the same method. Most of those were relaxed by a learned potential and then loosely by DFT, which in a few left the potential's cell as it was.", "Without spin–orbit coupling, which lowers free atoms of Tl, Pb, Bi and Po, the cohesive energy is too high.", "The states at the Fermi level are averaged over about 0.1 eV.", "The formation energy is relative to fcc Yb, hcp Zn and fcc Pb.", "r²SCAN binds trivalent Yb too weakly, by about 0.6 eV for each Yb atom beyond its usual error, and divalent YbCl₂ by 0.4, in our tests against measurement. It also puts Yb's filled 4f levels too high, which narrows the gap of a compound of divalent Yb or closes it."], "caution": "Some of these results are doubtful; see the notes after them.", "structure": {"cell": {"a": 4.711, "c": 7.506}, "sites": [["Yb", "2a", 0, 0, 0], ["Zn", "2b", "1/3", "2/3", 0.1854], ["Pb", "2b", "1/3", "2/3", 0.777]], "relaxed_in": "r²SCAN", "before_relaxation": {"source": "a calculated one from the Materials Project", "space_group": "P6_3mc", "cell": {"a": 4.756, "c": 7.578}, "sites": [["Yb", "2a", 0, 0, 0], ["Zn", "2b", "1/3", "2/3", 0.1838], ["Pb", "2b", "1/3", "2/3", 0.7842]]}}, "values": {"formation_energy_eV_per_atom": -0.48, "energy_above_hull_meV_per_atom": 0, "cohesive_energy_eV_per_atom": 2.58, "band_gap_eV": 0.0, "states_at_fermi_level_per_eV_per_atom": 0.25, "unenhanced_sommerfeld_coefficient_mJ_per_K2_per_mol_of_atoms": 0.58, "density_g_per_cm3": 10.26, "volume_Å3_per_atom": 24.05, "magnetic_order": "none", "formation_energy_with_spin_orbit_eV_per_atom": -0.48, "band_gap_with_spin_orbit_eV": 0.0, "states_at_fermi_level_with_spin_orbit_per_eV_per_atom": null, "dimensions_of_bonding": 3, "is_polar": true, "nearest_neighbours_Å": {"Zn–Pb": 2.81, "Yb–Zn": 3.06}, "neighbours": {"Yb": "6 Zn (3 at 3.06 and 3 at 3.60 Å), 6 Pb (3 at 3.19 and 3 at 3.42 Å) and 2 Yb at 3.75 Å", "Zn": "4 Pb (3 at 2.81 and 1 at 3.07 Å) and 6 Yb (3 at 3.06 and 3 at 3.60 Å)", "Pb": "4 Zn (3 at 2.81 and 1 at 3.07 Å) and 6 Yb (3 at 3.19 and 3 at 3.42 Å)"}, "lowest_mixture_of_other_formulas": [{"formula": "YbPb", "space_group": "P4/mmm", "share_of_atoms": 0.467, "formation_energy_eV_per_atom": -0.641, "structure_is_from": "the Materials Project"}, {"formula": "YbZn5", "space_group": "P6/mmm", "share_of_atoms": 0.4, "formation_energy_eV_per_atom": -0.3, "structure_is_by_analogy": true}, {"formula": "YbPb3", "space_group": "Pm-3m", "share_of_atoms": 0.133, "formation_energy_eV_per_atom": -0.412, "structure_is_from": "the Materials Project"}], "energy_above_that_mixture_meV_per_atom": -6}, "notes_on_the_results": {"notes": ["The values with spin–orbit coupling rest on a further run, with no atom moved. All the others leave it out. The states vary steeply with energy near the Fermi level, so their average can be far from the density at that level itself.", "Learned potentials relaxed some other structures of this formula and put them higher, and DFT didn't calculate them, so one may still be lower. The nearest are in space groups P6_3/mmc and P-62m, and are estimated to lie about 45 and 90 meV per atom higher.", "The relaxed crystal is itself among the listed phases, one from the Materials Project, and the Materials Project or the COD lists a sample in its space group.", "No lower state came from starting with parallel spins.", "Its electrons could fill whole bands, but these overlap the next by at least 0.80 eV."]}, "run_times": {"relaxation_and_ground_state": ["r²SCAN single point, 5 runs (6 atoms): from 13 s (320 k-points, light settings) to 41 s (320 k-points, spin-polarised, light settings) on 4 vCPUs (AMD EPYC), summing to 2.3 min.", "r²SCAN relaxation (6 atoms, 320 k-points, 5 steps): 35 s on 4 vCPUs (AMD EPYC).", "r²SCAN single point with band energies (6 atoms, 486 k-points, bands at 138 k-points): 43 s on 4 vCPUs (AMD EPYC).", "r²SCAN single point with density of states (6 atoms, 144 k-points, 1,152-point k-mesh for the density of states): 22 s on 4 vCPUs (AMD EPYC).", "r²SCAN+SOC single point with density of states (6 atoms, 144 k-points, 1,152-point k-mesh for the density of states): 43 s on 16 vCPUs (AMD EPYC).", "Together these used 27 vCPU-minutes."]}}